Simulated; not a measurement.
{"formula": "SiC", "crystal": "3C-SiC", "space_group": "F-43m", "property": "how much a point defect lowers the lattice thermal conductivity", "of": {"defect": "Fe on Si's site", "site": "4a (0, 0, 0)", "charge": -1, "unpaired_electrons": 5, "guest's_distance_from_that_site_in_r²SCAN_Å": 0.0, "masses_amu": {"Fe": 55.8, "Si": 28.1}, "1e20_per_cm3_as_percent_of_the_atoms": 0.1}, "series": ["Defects on Si's site in 3C-SiC, at a charge of −1, as scatterers of heat", "Fe on Si's site in 3C-SiC, at each charge, as a scatterer of heat", "Fe on Si's site in different crystals, at a charge of −1, as a scatterer of heat"], "method": {"programs": "VASP 6.6.1 for the forces, phono3py 4.13 for three-phonon scattering and the Boltzmann equation, FourPhonon 1.3 for four-phonon scattering, and our own scripts for the sum over the three lowest branches, isotope scattering (by Tamura's formula), relaxations, force constants and T-matrix", "steps": ["The defect's spin and starting structure were taken from a separate search of ours in VASP, among several structures. By that search's energies in r²SCAN, set against HSE06's band edges, this is its stable charge for Fermi levels from 1.54 to 2.23 eV above the valence-band top, in a gap of 2.23 eV.", "It was relaxed in r²SCAN in supercells of 64 and 216 sites, and from r²SCAN's structure in HSE06 and in PBEsol in 64, each at that method's own lattice constants, in a uniform background charge, with its spin held. Since one k-point can distort a defect in the small supercell, r²SCAN relaxed it there with 4 symmetric ones, and the force that one alone then leaves was taken out of the other two methods' relaxations. Its distances and stretching constants are given for the large supercell in r²SCAN, and for the small one in the other two. ", "In each of those, force constants were calculated for the guest and its first neighbours, and for any far-moved or spin-bearing atoms and their neighbours, by moves of ±0.02 Å, with symmetry used for equivalent atoms. In r²SCAN's small supercell that was done for the nearest 17 atoms, out to about the second neighbours, and every method takes the outer ones' part from there. HSE06 and PBEsol take the change from the small supercell to the large one from r²SCAN. Further out, to about 8 Å, the change in the force constants comes from the defect's strain and the pure crystal's third-order constants.", "Each phonon's rate of scattering is the T-matrix's, which holds to all orders for one defect in an endless crystal (after Mingo and others, 2010). It's averaged over the defect's orientations, multiplied by the concentration, and added to the phonon's other rates. A rate that is given for a frequency is a weighted mean over the phonons within about 12% of it, each scaled to it as the fourth power (or within about 20% and as the square, for the pure crystal's). So near a sharp resonance it can be far from the rate at that very frequency. Mass and bonds interfere, so their separate parts don't add up to the whole. A resonance here is a frequency at which one scattering channel's phase shift rises through an odd multiple of π/2, where that channel scatters as strongly as it can. It may be sharp or very broad, and is counted only if the shift goes on by at least 0.1π before it falls back. The shifts are found with the crystal's spectrum smoothed over about 0.2% of its highest frequency, so a resonance that needs a sharper feature of that spectrum, such as a flat band's edge, isn't counted. In 200 tests on coarser grids of frequencies and wavevectors, 96% gave the same result within 3%. In the others the lowest resonance moved by up to 60%, or was found on only one grid.", "The pure crystal was relaxed in each method, at 0 K and with no thermal expansion. HSE06's was relaxed in r²SCAN with the hybrid's change in the forces and stress added, as found in a supercell of 64 atoms.", "Its harmonic force constants come from moving each atom by ±0.02 Å, in r²SCAN in a supercell of 216 atoms. HSE06's and PBEsol's are those, plus the method's own difference from r²SCAN in 64 atoms. Each supercell has one k-point, away from Γ, and a cutoff of 420 eV. The dipoles' long-range part has VASP's Born charges in PBEsol, and the electronic permittivity in r²SCAN from our DFT code. It's multiplied by 1.02 in HSE06 and 0.92 in PBEsol, as fitted to their distant force constants.", "Its third- and fourth-order constants were fitted to the forces in small, randomly shaken supercells, in r²SCAN and in PBEsol. HSE06 has no fit of its own. It takes r²SCAN's, with the third order multiplied by 1.02, the ratio of the two methods' cubic forces in one shaken supercell.", "The conductivity is the lattice's alone, with three-phonon, four-phonon and natural isotope scattering, and is a mean over directions unless one is named. Relaxation times were summed over a mesh of 29,791 wavevectors, except in the three lowest branches, which our own script summed over 6,000 distinct ones that crowd towards Γ. There the three- and four-phonon rates are interpolated, with the three-phonon ones near Γ calculated on meshes two and four times as fine. For longer waves than were calculated, both are taken to fall as the square of the frequency. What the full solution of the Boltzmann equation adds to the relaxation times' result was taken from a mesh of 9,261 wavevectors, and the tunnelling between branches was added."], "known_error": "This method missed our pass mark against measurements at 300 K. For 11 impurities that give few free carriers, r²SCAN's added thermal resistivity is typically off by a factor of 1.6, either way, where the mark was 1.5. The worst three are off by 2.5 to 3, and the conductivity itself typically by 22%. Of 21 pairs of their samples that differ clearly, 15 are in the right order. A twelfth impurity gave no result. It's much worse for dopants that give free carriers. For five in Si, 3C-SiC and GaN, the measured added resistivity is typically four times r²SCAN's, and can be far more, probably because the carriers' own scattering is left out. So these values aren't those of a crystal with that many free carriers. The change in the force constants is cut off beyond the nearest atoms, in every method alike. Against r²SCAN's own forces for a frozen sound wave, on ten dopants, that put the bonds' part of the scattering off by about 10% in the middle of the acoustic band, and by a typical factor of 1.5 (2.7 at worst) at the lowest frequencies tested, either way. Against published calculations of 12 defects, r²SCAN's added resistivity is within 40% for nine. For three shallow dopants it's about two to four times smaller than theirs, which we haven't explained."}, "results": {"r²SCAN": {"mean_conductivity_at_300_K_without_free_carriers_W_per_m_K": {"pure": 477, "1e17 per cm³": 476, "1e18 per cm³": 465, "1e19 per cm³": 397, "1e20 per cm³": 239, "1e21 per cm³": 107}, "defects_per_cm3_that_lower_it_by": {"a tenth": 4.9e+18, "half": 1e+20}, "with_1e20_defects_per_cm3": {"fall_at_300_K_percent": 50, "added_thermal_resistivity_at_300_K_m_K_per_kW": 2.1, "conductivity_at_300_K_with_part_of_the_scattering_W_per_m_K": {"the change of mass alone": 297, "the change of the bonds alone": 328}, "other_conductivities_W_per_m_K": {"at 200 K": {"pure": 921, "with_defects": 377}, "at 400 K": {"pure": 317, "with_defects": 181}, "at 600 K": {"pure": 190, "with_defects": 125}, "with boundaries that limit free paths to 20 nm, at 300 K": {"pure": 37.9, "with_defects": 30.1}, "with boundaries that limit free paths to 100 nm, at 300 K": {"pure": 115, "with_defects": 66.6}, "with boundaries that limit free paths to 1000 nm, at 300 K": {"pure": 282, "with_defects": 121}}, "below_which_half_of_the_heat_is_carried_by_relaxation_times_at_300_K": {"frequency_THz": {"pure": 5.7}, "free_path_nm": {"pure": 470}}, "mean_scattering_rates_of_phonons_at_300_K_per_ns": {"2 THz": {"by_the_defects": 0.14, "by_their_mass_alone": 0.07, "by_their_bonds_alone": 0.057, "in_the_pure_crystal": 1.9}, "3 THz": {"by_the_defects": 0.97, "by_their_mass_alone": 0.42, "by_their_bonds_alone": 0.29, "in_the_pure_crystal": 9.2}, "4 THz": {"by_the_defects": 5.1, "by_their_mass_alone": 1.7, "by_their_bonds_alone": 1.0, "in_the_pure_crystal": 8.1}, "6 THz": {"by_the_defects": 190, "by_their_mass_alone": 21, "by_their_bonds_alone": 8.0, "in_the_pure_crystal": 25}, "8 THz": {"by_the_defects": 110, "by_their_mass_alone": 100, "by_their_bonds_alone": 61, "in_the_pure_crystal": 28}, "12 THz": {"by_the_defects": 76, "by_their_mass_alone": 41, "by_their_bonds_alone": 54, "in_the_pure_crystal": 100}}}, "lowest_resonance": {"frequency_THz": 6.5}, "the_guest's_neighbours": [{"to": "4 C", "distance_Å": 2.0, "stretching_constant_eV_per_Å2": 8.4}], "Si's_neighbours_in_the_pure_crystal": [{"to": "4 C", "distance_Å": 1.89, "stretching_constant_eV_per_Å2": 10.0}], "principal_stiffnesses_against_moving_that_atom_alone_eV_per_Å2": {"Fe": [17.5, 17.5, 17.5], "Si in the pure crystal": [26.3, 26.3, 26.3]}}, "HSE06": {"mean_conductivity_at_300_K_without_free_carriers_W_per_m_K": {"pure": 517, "1e17 per cm³": 515, "1e18 per cm³": 502, "1e19 per cm³": 425, "1e20 per cm³": 250, "1e21 per cm³": 108}, "defects_per_cm3_that_lower_it_by": {"a tenth": 4.4e+18, "half": 9e+19}, "with_1e20_defects_per_cm3": {"fall_at_300_K_percent": 52, "added_thermal_resistivity_at_300_K_m_K_per_kW": 2.1, "conductivity_at_300_K_with_part_of_the_scattering_W_per_m_K": {"the change of mass alone": 316, "the change of the bonds alone": 348}, "other_conductivities_W_per_m_K": {"at 200 K": {"pure": 986, "with_defects": 387}, "at 400 K": {"pure": 344, "with_defects": 190}, "at 600 K": {"pure": 207, "with_defects": 132}, "with boundaries that limit free paths to 20 nm, at 300 K": {"pure": 39.1, "with_defects": 31.2}, "with boundaries that limit free paths to 100 nm, at 300 K": {"pure": 121, "with_defects": 70.0}, "with boundaries that limit free paths to 1000 nm, at 300 K": {"pure": 305, "with_defects": 128}}, "below_which_half_of_the_heat_is_carried_by_relaxation_times_at_300_K": {"frequency_THz": {"pure": 5.8}, "free_path_nm": {"pure": 510}}, "mean_scattering_rates_of_phonons_at_300_K_per_ns": {"2 THz": {"by_the_defects": 0.16, "by_their_mass_alone": 0.07, "by_their_bonds_alone": 0.067, "in_the_pure_crystal": 1.9}, "3 THz": {"by_the_defects": 1.0, "by_their_mass_alone": 0.42, "by_their_bonds_alone": 0.34, "in_the_pure_crystal": 8.5}, "4 THz": {"by_the_defects": 5.5, "by_their_mass_alone": 1.7, "by_their_bonds_alone": 1.1, "in_the_pure_crystal": 7.4}, "6 THz": {"by_the_defects": 200, "by_their_mass_alone": 21, "by_their_bonds_alone": 9.2, "in_the_pure_crystal": 22}, "8 THz": {"by_the_defects": 110, "by_their_mass_alone": 96, "by_their_bonds_alone": 68, "in_the_pure_crystal": 28}, "12 THz": {"by_the_defects": 72, "by_their_mass_alone": 41, "by_their_bonds_alone": 47, "in_the_pure_crystal": 91}}}, "lowest_resonance": {"frequency_THz": 6.5}, "the_guest's_neighbours": [{"to": "4 C", "distance_Å": 2.0, "stretching_constant_eV_per_Å2": 9.0}], "Si's_neighbours_in_the_pure_crystal": [{"to": "4 C", "distance_Å": 1.88, "stretching_constant_eV_per_Å2": 10.5}], "principal_stiffnesses_against_moving_that_atom_alone_eV_per_Å2": {"Fe": [18.2, 18.2, 18.2], "Si in the pure crystal": [27.0, 27.0, 27.0]}}, "PBEsol": {"mean_conductivity_at_300_K_without_free_carriers_W_per_m_K": {"pure": 463, "1e17 per cm³": 461, "1e18 per cm³": 451, "1e19 per cm³": 383, "1e20 per cm³": 224, "1e21 per cm³": 97.6}, "defects_per_cm3_that_lower_it_by": {"a tenth": 4.7e+18, "half": 9e+19}, "with_1e20_defects_per_cm3": {"fall_at_300_K_percent": 52, "added_thermal_resistivity_at_300_K_m_K_per_kW": 2.3, "conductivity_at_300_K_with_part_of_the_scattering_W_per_m_K": {"the change of mass alone": 288, "the change of the bonds alone": 310}, "other_conductivities_W_per_m_K": {"at 200 K": {"pure": 892, "with_defects": 352}, "at 400 K": {"pure": 306, "with_defects": 169}, "at 600 K": {"pure": 182, "with_defects": 117}, "with boundaries that limit free paths to 20 nm, at 300 K": {"pure": 37.5, "with_defects": 29.4}, "with boundaries that limit free paths to 100 nm, at 300 K": {"pure": 113, "with_defects": 64.5}, "with boundaries that limit free paths to 1000 nm, at 300 K": {"pure": 279, "with_defects": 117}}, "below_which_half_of_the_heat_is_carried_by_relaxation_times_at_300_K": {"frequency_THz": {"pure": 5.5}, "free_path_nm": {"pure": 510}}, "mean_scattering_rates_of_phonons_at_300_K_per_ns": {"2 THz": {"by_the_defects": 0.17, "by_their_mass_alone": 0.081, "by_their_bonds_alone": 0.066, "in_the_pure_crystal": 2.6}, "3 THz": {"by_the_defects": 1.2, "by_their_mass_alone": 0.5, "by_their_bonds_alone": 0.35, "in_the_pure_crystal": 8.7}, "4 THz": {"by_the_defects": 6.6, "by_their_mass_alone": 2.1, "by_their_bonds_alone": 1.2, "in_the_pure_crystal": 7.2}, "6 THz": {"by_the_defects": 230, "by_their_mass_alone": 30, "by_their_bonds_alone": 11, "in_the_pure_crystal": 25}, "8 THz": {"by_the_defects": 100, "by_their_mass_alone": 83, "by_their_bonds_alone": 75, "in_the_pure_crystal": 32}, "12 THz": {"by_the_defects": 89, "by_their_mass_alone": 37, "by_their_bonds_alone": 67, "in_the_pure_crystal": 100}}}, "lowest_resonance": {"frequency_THz": 6.3}, "the_guest's_neighbours": [{"to": "4 C", "distance_Å": 1.98, "stretching_constant_eV_per_Å2": 8.4}], "Si's_neighbours_in_the_pure_crystal": [{"to": "4 C", "distance_Å": 1.89, "stretching_constant_eV_per_Å2": 10.1}], "principal_stiffnesses_against_moving_that_atom_alone_eV_per_Å2": {"Fe": [16.4, 16.7, 16.7], "Si in the pure crystal": [25.2, 25.2, 25.2]}}}, "agreement": "At 300 K, 1e20 of these defects per cm³ lower the mean conductivity by 50% in r²SCAN, 52% in HSE06 and 52% in PBEsol. So the methods agree closely on the added resistivity, whose largest value is 1.12 times the smallest. Beside that of the Si that it replaces, the guest's mean stiffness is 34% lower in r²SCAN, 32% lower in HSE06 and 34% lower in PBEsol. In every method the changes of mass and of the bonds scatter about equally. The lowest resonance is at 6.5 THz in r²SCAN, 6.5 THz in HSE06 and 6.3 THz in PBEsol.", "structure": {"host": {"cell_in_Å": {"r²SCAN": {"a": 4.354}, "HSE06": {"a": 4.344}, "PBEsol": {"a": 4.358}}, "sites_in_r²SCAN": [["Si", "4a", 0.0, 0.0, 0.0], ["C", "4c", 0.25, 0.25, 0.25]], "starting_structure": "a measured one from the Crystallography Open Database"}, "the_guest's_place_in_r²SCAN_as_fractions_of_the_cell": [0.0, 0.0, 0.0], "nearby_atoms_in_r²SCAN_in_Å_from_the_guest_with_x_along_a_and_y_in_the_plane_of_a_and_b": [["Fe", 0.0, 0.0, 0.0], ["C", 1.15, 1.15, 1.16], ["C", -1.16, -1.16, 1.16], ["C", -1.16, 1.15, -1.15], ["C", 1.15, -1.16, -1.15], ["Si", 2.18, 2.18, 0.01], ["Si", -2.18, -2.18, 0.01], ["Si", -2.18, 0.01, -2.18], ["Si", -0.01, 2.18, -2.18], ["Si", 2.18, 0.01, 2.18], ["Si", -0.01, -2.18, 2.18], ["Si", 2.18, -2.18, -0.01], ["Si", 0.01, -2.18, -2.18], ["Si", 2.18, -0.01, -2.18], ["Si", -2.18, 2.18, -0.01], ["Si", -2.18, -0.01, 2.18], ["Si", 0.01, 2.18, 2.18]]}, "notes": {"on all the methods": ["These values are for this defect alone, spread at random, with no clusters or precipitates. The higher concentrations may be far more than the crystal can dissolve.", "A charged defect comes with free carriers or with other defects that balance its charge, and their own scattering is left out, as is any heat that carriers conduct. For a shallow dopant, the free carriers can scatter more than the dopant does.", "The charge's pull on the ions is included only within the supercell. In 16 tests in r²SCAN, carrying it on to 11 Å by Coulomb's law typically raised the added resistivity by about 10% (from −4 to +21%), so it's probably a little low here, unless other charges screen that pull. The rates at the lowest frequencies typically rose by half, and at most nearly threefold, while some others fell. In 56 more tests it moved the lowest resonance by over 10% in about a tenth, and at most by a factor of two.", "Scattering by the defect's spin, or by its hopping between equivalent distortions, is left out.", "In r²SCAN the defect has less symmetry in the small supercell than in the large one. So where HSE06 and PBEsol split neighbours or stiffnesses that are alike in r²SCAN, that's probably their small supercell's doing.", "Spin–orbit coupling is left out.", "In r²SCAN, the added resistivity at 1e20 per cm³ changes by 4.4% without the finest mesh of wavevectors, by relaxation times, and by 2.2% if the second neighbours' own force constants come from the strain alone.", "The pure crystal's own force constants and scattering rates were calculated once beforehand, in 93 core-hours, which the runs below leave out.", "VASP prints its BRMIX warning once in a charged cell's first, rough run, since that starts from neutral atoms' density. That one is harmless."]}, "run_times": ["r²SCAN relaxation in VASP, 2 runs (64 to 216 atoms): 365 to 2,255 s each on 32 vCPUs (AMD EPYC, Intel Xeon).", "r²SCAN relaxation in VASP (64 atoms): 91 s on 16 vCPUs (Intel Xeon).", "r²SCAN force constants in VASP (64 atoms): 1,715 s on 16 vCPUs (AMD EPYC).", "the change in the force constants, and the supercell's stability, 4 runs: 1 to 3 s each on 4 vCPUs (AMD EPYC).", "r²SCAN force constants in VASP, 2 runs (216 atoms): 1,499 to 1,756 s each on 32 vCPUs (Intel Xeon).", "the T-matrix, and the Boltzmann equation in phono3py, 3 runs: 296 to 313 s each on 16 vCPUs (AMD EPYC, Intel Xeon).", "the scattering's phase shifts, for any resonances, 3 runs: 70 to 90 s each on 16 vCPUs (AMD EPYC, Intel Xeon).", "HSE06 relaxation in VASP (64 atoms): 359 s on 16 vCPUs (AMD EPYC).", "HSE06 single point, with the orbitals' phases, in VASP (64 atoms): 146 s on 16 vCPUs (AMD EPYC).", "HSE06 force constants in VASP (64 atoms): 1,188 s on 16 vCPUs (Intel Xeon).", "PBEsol relaxation in VASP (64 atoms): 141 s on 16 vCPUs (AMD EPYC).", "PBEsol force constants in VASP (64 atoms): 365 s on 16 vCPUs (AMD EPYC)."]}